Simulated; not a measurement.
{"guest": "Ta", "face": "W(100)", "about": "Ta in place of W, from the face inwards. That bears on whether it gathers at the face of a growing film of W, or is buried in it.", "method": "Plane-wave PAW DFT in VASP 6.6.1, with its usual datasets at 450 eV. rev-vdW-DF2 made the structures, from the proposals of the learned potential PET-MAD. RPBE, BEEF-vdW and r²SCAN+rVV10 are single points on those, with all lengths scaled to each one's own lattice. The face is an ideal one, in a small cell with no other defect, and energies are electronic unless they say otherwise. The slab is W56, 9.4 Å thick with its lowest 16 atoms held, in a cell of 0.81 nm² by 23 Å. Its k-mesh is 3×3 for structures and 4×4 shifted for energies, which are extrapolated from a Gaussian smearing of 0.2 eV, and have a dipole correction. The slab's runs have no spin, and each state was tested for a magnet from one start in rev-vdW-DF2. Against rev-vdW-DF2's, lengths are +0.8% in RPBE, +0.5% in BEEF-vdW, -0.1% in r²SCAN+rVV10. The guest is counted from solid Ta, and the atom that it replaces from solid W.", "search": "One W atom was replaced in each of 4 of its planes. At each site, PET-MAD relaxed 32 starts up to 1.5 Å off the site, and DFT the lowest one or two that stayed within 2.4 Å of it and left the other atoms on theirs. Any structure in which whole planes of the film had slid was set aside, even if lower, since these values are for the unfaulted film. The guest may be lower between the atoms, on top of the face, or where a neighbour has filled the site, none of which is sought here, and nor is any barrier.", "known_errors": ["Our check against measurements, mostly quoted ones, had only lone atoms in pure metals, with no halogen and only two on a lattice site. It added the interstitials' zero-point energies. For the deepest H's energy against the enthalpy of solution in the bulk, in 14 cases (H), rev-vdW-DF2 was off by a mean 0.11 eV (24% of their mean size), and by 21% in the changes between them, which met our mark. The first figure is 42% in RPBE, 52% in BEEF-vdW and 23% in r²SCAN+rVV10. For the face's state against the deepest, beside the enthalpy of segregation, in 15 cases (C, S, Si and H), rev-vdW-DF2 was off by a mean 0.29 eV (23% of their mean size), and by 56% in the changes between them, which missed our mark. The first figure is 25% in RPBE, 25% in BEEF-vdW and 30% in r²SCAN+rVV10. Those on a lattice site were off by 0.70 eV (50%) and 0.75 eV (79%), against measurements that we had marked beforehand as weak.", "In random samples, the differences between a case's states and tops moved by a mean 0.01 eV (1% of their mean size) and at most 0.10 eV, in 174 cases, with two more k-points each way in rev-vdW-DF2. Lone atoms' formation energies then moved by a mean 0.01 eV (1% of their mean size) and at most 0.14 eV, in 171 cases. The Bader charges' grid wasn't tested.", "Our DFT code, a second code with its own datasets, differed on the energies between states and tops by a mean 0.02 eV (1% of their mean size) and at most 0.14 eV, in 122 cases, and in r²SCAN+rVV10 by a mean 0.02 eV (1% of their mean size) and at most 0.15 eV, in 122 cases. It didn't repeat the formation energies.", "On lattice sites, a larger slab moved those differences in rev-vdW-DF2 by a mean 0.11 eV (13% of their mean size) and at most 0.53 eV, in 18 cases, and the formation energies by a mean 0.09 eV (5% of their mean size) and at most 0.59 eV, in 20 cases.", "Between the atoms, a larger slab moved those differences in rev-vdW-DF2 by a mean 0.08 eV (4% of their mean size) and at most 0.37 eV, in 9 cases, and the formation energies by a mean 0.05 eV (4% of their mean size) and at most 0.20 eV, in 9 cases.", "With three times the starts, on the same potential, 1 of 119 states and 1 of 15 tops were new or over 0.05 eV lower."], "sites": [{"site_under_the_outermost_atoms_Å": 0.0, "the_guest_lies": "in the site", "formation_energy_eV": {"rev-vdW-DF2": -0.67, "RPBE": -0.66, "BEEF-vdW": -0.65, "r²SCAN+rVV10": -0.76, "range": "0.11 eV, 16% of their mean size", "signs": "agree"}, "energy_over_that_at_4.6_Å_eV": {"rev-vdW-DF2": -0.41, "RPBE": -0.4, "BEEF-vdW": -0.39, "r²SCAN+rVV10": -0.46, "range": "0.07 eV, 17% of their mean size", "signs": "agree"}, "in_rev-vdW-DF2": {"move_off_the_site_Å": 0.47, "height_over_the_clean_face's_outermost_atoms_Å": 0.11, "nearest_neighbours_Å": {"W": [2.6, 2.75, 2.75, 2.89, 2.91, 2.91, 3.17]}, "bader_charge_e": 0.47, "largest_move_of_a_film_atom_Å": 0.51, "it_and_its_neighbours_Å": "Ta 0.00 0.00 0.11; W 2.07 0.00 -1.46; W -0.24 2.24 -1.47; W -0.24 -2.24 -1.47; W -2.42 0.00 -1.48; W 1.81 2.27 -0.01; W 1.81 -2.27 -0.01; W -0.19 0.00 -3.06"}}, {"site_under_the_outermost_atoms_Å": 1.5, "the_guest_lies": "in the site", "formation_energy_eV": {"rev-vdW-DF2": -0.26, "RPBE": -0.25, "BEEF-vdW": -0.26, "r²SCAN+rVV10": -0.29, "range": "0.04 eV, 15% of their mean size", "signs": "agree"}, "energy_over_that_at_4.6_Å_eV": {"rev-vdW-DF2": 0.0, "RPBE": 0.01, "BEEF-vdW": 0.0, "r²SCAN+rVV10": 0.01, "range": "0.01 eV, of values near zero", "signs": "too near zero to tell"}, "in_rev-vdW-DF2": {"move_off_the_site_Å": 0.03, "height_over_the_clean_face's_outermost_atoms_Å": -1.45, "nearest_neighbours_Å": {"W": [2.55, 2.75, 2.75, 2.75, 2.78, 2.78, 2.8, 2.89, 3.12, 3.12, 3.2, 3.23, 3.23]}, "bader_charge_e": 0.66, "largest_move_of_a_film_atom_Å": 0.07, "it_and_its_neighbours_Å": "Ta 0.00 0.00 -1.45; W 2.10 0.00 0.01; W 0.33 -2.29 0.03; W 0.33 2.29 0.03; W -2.22 0.00 -3.07; W 0.06 -2.25 -3.08; W 0.06 2.25 -3.08; W 2.28 0.00 -3.09; W -2.49 0.00 0.02; W -2.16 -2.25 -1.46; W -2.16 2.25 -1.46; W 0.04 0.00 -4.64; W 2.33 -2.24 -1.48; W 2.33 2.24 -1.48"}}, {"site_under_the_outermost_atoms_Å": 3.1, "the_guest_lies": "in the site", "formation_energy_eV": {"rev-vdW-DF2": -0.43, "RPBE": -0.42, "BEEF-vdW": -0.43, "r²SCAN+rVV10": -0.47, "range": "0.05 eV, 11% of their mean size", "signs": "agree"}, "energy_over_that_at_4.6_Å_eV": {"rev-vdW-DF2": -0.17, "RPBE": -0.16, "BEEF-vdW": -0.16, "r²SCAN+rVV10": -0.17, "range": "0.01 eV, 6% of their mean size", "signs": "agree"}, "in_rev-vdW-DF2": {"move_off_the_site_Å": 0.01, "height_over_the_clean_face's_outermost_atoms_Å": -3.06, "nearest_neighbours_Å": {"W": [2.75, 2.75, 2.76, 2.76, 2.77, 2.77, 2.77, 2.79, 3.08, 3.15, 3.15, 3.17, 3.2, 3.2]}, "bader_charge_e": 0.72, "largest_move_of_a_film_atom_Å": 0.02, "it_and_its_neighbours_Å": "Ta 0.00 0.00 -3.06; W 2.24 0.00 -4.65; W -2.24 0.00 -1.46; W -0.02 2.26 -4.65; W -0.02 -2.26 -4.65; W -0.06 -2.26 -1.45; W -0.06 2.26 -1.45; W -2.27 0.00 -4.65; W 2.28 0.00 -1.45; W 0.24 0.00 0.01; W 2.21 2.24 -3.07; W 2.21 -2.24 -3.07; W -0.02 0.00 -6.23; W -2.28 -2.24 -3.07; W -2.28 2.24 -3.07"}}, {"site_under_the_outermost_atoms_Å": 4.6, "the_guest_lies": "in the site", "formation_energy_eV": {"rev-vdW-DF2": -0.26, "RPBE": -0.26, "BEEF-vdW": -0.27, "r²SCAN+rVV10": -0.3, "range": "0.04 eV, 15% of their mean size", "signs": "agree"}, "in_rev-vdW-DF2": {"move_off_the_site_Å": 0.01, "height_over_the_clean_face's_outermost_atoms_Å": -4.64, "nearest_neighbours_Å": {"W": [2.74, 2.75, 2.75, 2.76, 2.76, 2.76, 2.76, 2.77, 3.17, 3.17, 3.17, 3.18, 3.18, 3.18]}, "bader_charge_e": 0.68, "largest_move_of_a_film_atom_Å": 0.02, "it_and_its_neighbours_Å": "Ta 0.00 0.00 -4.64; W 2.24 0.00 -3.06; W 0.02 -2.26 -3.06; W 0.02 2.26 -3.06; W 2.25 0.00 -6.24; W -2.26 0.00 -6.23; W 0.00 -2.26 -6.24; W 0.00 2.26 -6.24; W -2.27 0.00 -3.06; W 0.00 0.00 -7.81; W -2.24 -2.25 -4.64; W -2.24 2.25 -4.64; W -0.04 0.00 -1.46; W 2.25 -2.25 -4.64; W 2.25 2.25 -4.64"}}], "doubts": ["Some of these results are doubtful; see the notes after them."], "notes_on_the_results": {"doubts": ["The state at 0.0 Å has a whole plane of the film shifted sideways by 0.5 Å, so its energy may depend on the slab's size."]}, "run_times": ["rev-vdW-DF2 single points on a crystal at several volumes in VASP, 2 runs (1 atoms): 398 to 403 s each on 16 vCPUs (AMD EPYC).", "RPBE single points on a crystal at several volumes in VASP, 2 runs (1 atoms): 21 to 25 s each on 16 vCPUs (AMD EPYC).", "BEEF-vdW single points on a crystal at several volumes in VASP, 2 runs (1 atoms): 228 to 386 s each on 16 vCPUs (AMD EPYC, Intel Xeon).", "r²SCAN+rVV10 single points on a crystal at several volumes in VASP, 2 runs (1 atoms): 94 to 97 s each on 16 vCPUs (AMD EPYC).", "a search with the learned potential PET-MAD, 5 runs (56 atoms): 25 to 100 s each on 16 vCPUs (AMD EPYC, Intel Xeon).", "rev-vdW-DF2 relaxation of a slab in VASP, with the learned potential PET-MAD choosing the steps, 7 runs (56 atoms): 941 to 2,569 s each on 16 vCPUs (AMD EPYC).", "rev-vdW-DF2 single point on a slab in VASP, with Bader's charges by critic2, 5 runs (56 atoms): 598 to 1,096 s each on 16 vCPUs (AMD EPYC, Intel Xeon).", "RPBE, BEEF-vdW and r²SCAN+rVV10 single points on a slab in VASP, 5 runs (56 atoms): 2,870 to 6,985 s each on 16 vCPUs (AMD EPYC, Intel Xeon).", "rev-vdW-DF2 test for spin in VASP, 5 runs (56 atoms): 1,897 to 3,245 s each on 16 vCPUs (AMD EPYC, Intel Xeon)."]}